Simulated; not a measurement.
{"formula": "Mn2NiPd5", "space_group": "I4/mmm", "property": "relaxed structure and formation energy", "method": {"name": "r²SCAN", "program": "dft", "known_error": "On magnetic metals in our tests, it missed measured formation enthalpies by 0.08 eV per atom and volumes by 2% on average. Its competing phases and elements may have used any of our builds. Put on one zero, their energies agreed within 0.13 meV per atom in nine of ten, but about one magnetic run in fifty ended in another state."}, "notes": ["A learned potential took the relaxation's first steps, and DFT finished it. No distortion of lower symmetry was looked for, except any that an order of spins or orbitals brings, so the crystal may be unstable against one.", "The hull is built from a list of measured and predicted phases of these elements, in the same method. Most of those were relaxed by a learned potential and then loosely by DFT, which in a few left the potential's cell as it was.", "In our tests the cohesive energies of 22 transition metals missed by 0.4 eV per atom on average, and a compound carries its elements' errors in proportion.", "The states at the Fermi level are averaged over about 0.1 eV.", "A label such as Pd1 counts that element's sites, in the structure's order.", "The formation energy is relative to antiferromagnetic δ-Mn (lower in r²SCAN than its usual form), ferromagnetic fcc Ni and fcc Pd (ferromagnetic in r²SCAN, unlike the real metal; the moments lower that metal by about 10 meV per Pd atom).", "Our list of phases has no other structure of this formula, so none was compared.", "r²SCAN can give a metal moments that are too large, or that the real one lacks, and can choose the wrong order."], "values": {"formation_energy_eV_per_atom": -0.31, "energy_above_hull_meV_per_atom": 43, "cohesive_energy_eV_per_atom": 4.26, "band_gap_eV": 0.0, "states_at_fermi_level_per_eV_per_atom": 0.65, "unenhanced_sommerfeld_coefficient_mJ_per_K2_per_mol_of_atoms": 1.54, "density_g_per_cm3": 10.18, "volume_Å3_per_atom": 14.29, "magnetic_order": "ferromagnetic", "kind_of_order_is_decided_in_this_method": true, "net_moment_μB_per_formula_unit": 10.51, "dimensions_of_bonding": 3, "is_polar": false, "nearest_neighbours_Å": {"Mn–Pd": 2.71, "Ni–Pd": 2.71, "Pd–Pd": 2.71}, "neighbours": {"Mn": "10 Pd (8 at 2.71 and 2 at 2.75 Å) and 2 Ni at 2.75 Å [cuboctahedron]", "Ni": "8 Pd at 2.71 Å and 4 Mn at 2.75 Å [cuboctahedron]", "Pd1": "8 Pd at 2.71 Å and 4 Mn at 2.75 Å [cuboctahedron]", "Pd2": "2 Ni at 2.71 Å, 4 Mn at 2.71 Å and 6 Pd (2 at 2.71 and 4 at 2.75 Å) [cuboctahedron]"}, "shortest_distances_of_other_pairs_Å": {"Mn–Mn": 3.78}, "lowest_mixture_of_other_formulas": [{"formula": "MnPd3", "space_group": "I4/mmm", "share_of_atoms": 0.5, "formation_energy_eV_per_atom": -0.364, "structure_is_from": "the Materials Project"}, {"formula": "MnPd2", "space_group": "Pnma", "share_of_atoms": 0.375, "formation_energy_eV_per_atom": -0.454, "structure_is_from": "the Materials Project"}, {"formula": "Ni", "share_of_atoms": 0.125}], "energy_above_that_mixture_meV_per_atom": 43}, "structure": {"cell": {"a": 5.499, "c": 7.561}, "sites": [["Mn", "4c", 0, 0.5, 0], ["Ni", "2a", 0, 0, 0], ["Pd", "2b", 0, 0, 0.5], ["Pd", "8f", 0.25, 0.25, 0.25]], "relaxed_in": "r²SCAN", "before_relaxation": {"source": "a calculated one from the Alexandria database", "space_group": "I4/mmm", "cell": {"a": 5.536, "c": 7.636}, "sites": [["Mn", "4c", 0, 0.5, 0], ["Ni", "2a", 0, 0, 0], ["Pd", "2b", 0, 0, 0.5], ["Pd", "8f", 0.25, 0.25, 0.25]]}}, "run_times": {"relaxation_and_ground_state": ["The learned potential PET-OMat, first guess at the structure, which DFT may not use (8 atoms): 9 s on 4 vCPUs (AMD EPYC).", "r²SCAN single point, 7 runs (spin-polarised): from 9 s (8 atoms, 75 k-points) to 41 s (16 atoms, 192 k-points, light settings) on 4 vCPUs (AMD EPYC), summing to 2.5 min.", "r²SCAN single point, 5 runs (spin-polarised): from 18 s (16 atoms, 192 k-points, light settings) to 79 s (32 atoms, 196 k-points) on 16 vCPUs (AMD EPYC), summing to 3.3 min.", "r²SCAN relaxation, 4 runs (spin-polarised): from 9 s (8 atoms, 7×7×7 k-mesh, 4 steps) to 79 s (32 atoms, 100 k-points, 5 steps) on 16 vCPUs (AMD EPYC), summing to 2.9 min.", "r²SCAN single point with band energies (8 atoms, 9×9×9 k-mesh, bands at 163 k-points, spin-polarised): 18 s on 16 vCPUs (AMD EPYC).", "Together these used 1.9 vCPU-hours."]}}